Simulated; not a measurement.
{"formula": "Ba(AsF6)(BF4)", "space_group": "Pnma", "property": "Bader charges", "method": {"name": "r²SCAN, with Bader's analysis of the density", "program": "our DFT code", "known_error": "In our tests on over 100 crystals, our DFT code's and VASP's mean charges of an element differed by 0.01 e in the median, and by about 0.3 e at most, in perchlorates, where our DFT code's match a calculation with all the electrons."}, "notes": ["Sites are numbered by element in the order of the structure's list, and are given only where an element's atoms differ by 0.05 e or more.", "A Bader charge is not an oxidation state: in a salt it's usually smaller, and in an alloy it also counts how the atoms share the space.", "Our own script averages the atoms' charges, and gives any maximum of the density on a bond between two like atoms of a non-metal or metalloid to those atoms.", "The remaining notes are on the crystal's structure and ground state.", "A crystal with this formula and space group has been made, but this one began from another, predicted structure, and needn't have the same arrangement of atoms.", "The gap of a halide in r²SCAN is typically 25 to 35% too narrow, by our tests."], "caution": "The crystal's structure or ground state is in some doubt; see the notes after the results.", "structure": {"cell": {"a": 10.522, "b": 6.344, "c": 11.95}, "sites": [["Ba", "4c", 0.2372, 0.25, 0.1106], ["B", "4c", 0.3603, 0.25, 0.4281], ["As", "4c", 0.4817, 0.25, 0.801], ["F", "4c", 0.077, 0.25, 0.815], ["F", "4c", 0.3865, 0.25, 0.9203], ["F", "4c", 0.3245, 0.25, 0.3153], ["F", "4c", 0.4927, 0.25, 0.4353], ["F", "8d", 0.0756, 0.0551, 0.6368], ["F", "8d", 0.1151, 0.5554, 0.2428], ["F", "8d", 0.1887, 0.5709, 0.9807]], "relaxed_in": "r²SCAN", "starting_structure": "a calculated one from the Open Quantum Materials Database"}, "values": {"mean_charges_e": {"Ba": 1.83, "B": 2.53, "As": 3.28, "F": -0.76}, "charges_of_unlike_sites_e": {"F1": -0.67, "F2": -0.7, "F3": -0.86, "F4": -0.86, "F5": -0.71, "F6": -0.71, "F7": -0.86}, "mean_basin_volumes_Å3": {"Ba": 23.9, "B": 1.0, "As": 5.0, "F": 15.9}}, "ground_state": {"method": "r²SCAN", "program": "our DFT code", "energy_above_hull_meV_per_atom": 0, "magnetic_order": "none"}, "notes_on_the_results": {"notes": ["The basins leave out 5% of the cell, where the density is under 0.001 electrons per bohr³.", "The remaining notes are on the crystal's structure and ground state.", "The crystal's relaxation moved far from the starting structure."]}, "run_times": {"this_property": ["Our DFT code, r²SCAN single point with Bader charges (52 atoms, 54 k-points): 41 s on 16 vCPUs (Intel Xeon)."]}}